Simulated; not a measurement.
{"formula": "Sr2AgAu", "space_group": "Amm2", "property": "optical response and colour of a metal", "method": {"name": "r²SCAN", "program": "dft", "known_error": "In our tests on 21 metals, its reflectance near 633 nm missed the measured one by 4 percentage points in the median, but by 19 to 28 in copper, TiN and AuAl₂, and in an earlier test by 38 in VN."}, "notes": ["The spectrum is that of independent particles, without local fields or spin–orbit coupling. The free electrons' damping isn't calculated, but taken as 0.1 eV. The transitions between bands are smeared by 0.1 eV, and their lifetimes, which would smooth peaks and dips, are left out.", "A reflectance is a flat surface's at normal incidence, and the colour is that of its mirror reflection in daylight. They and ε are means over polarisations. The film is free-standing and has that mean ε, and the sunlight is AM1.5G. The sphere is far smaller than the wavelength, and a value for a range is a mean over photon energy. The dip is the lowest clear local minimum from 390 to 750 nm, and its place is only rough.", "r²SCAN puts the filled d bands of Ag and Au too high, so any transitions from them begin too low, in a true metal by some tenths of an eV.", "The lowest plasmon is taken as the first energy at which ε₁ rises through zero with an ε₂ under 2, or under 5 if that zero is sharp. The strongest peak of energy loss can lie far higher."], "values": {"unscreened_plasma_energy_of_free_electrons_eV": 4.25, "least_unscreened_plasma_energy_over_polarisations_eV": 3.68, "polarisation_of_plasmon_and_onset": "along a", "lowest_plasmon_eV": 7.46, "interband_onset_eV": null, "reflectance_percent": {"450 nm": 52, "550 nm": 50, "633 nm": 57, "650 nm": 56}, "permittivity_at_633_nm": {"ε1": -5.4, "ε2": 9.9}, "dip_in_reflectance": {"wavelength_nm": 520, "reflectance_percent": 47}, "interband_ε2": {"0.5 eV": 21, "0.75 eV": 40, "1 eV": 26, "1.25 eV": 17, "1.5 eV": 12, "2 eV": 9.3, "3 eV": 5.3, "5 eV": 3.7}, "plasmonic_quality_−ε1/ε2_at_633_nm": 0.54, "colour_CIELAB": {"L*": 77, "a*": 6, "b*": 1, "C*": 6}, "sunlight_absorbed_by_an_opaque_piece_percent": 39, "daylight_through_a_10_nm_film_percent": 46, "width_of_hyperbolic_range_eV": 0.0, "absorption_of_a_small_sphere_in_water_um2_per_um3": {"400 to 700 nm": 38, "700 to 1350 nm": 8.2}, "mean_interband_ε2_from_800_to_2500_nm": 24}, "structure": {"cell": {"a": 4.743, "b": 4.379, "c": 11.718}, "sites": [["Sr", "2a", 0, 0, 0], ["Sr", "2b", 0.5, 0, 0.2785], ["Ag", "2a", 0, 0, 0.7095], ["Au", "2b", 0.5, 0, 0.5655]], "relaxed_in": "r²SCAN", "starting_structure": "a calculated one from the Open Quantum Materials Database"}, "ground_state": {"method": "r²SCAN", "program": "dft", "energy_above_hull_meV_per_atom": 0, "magnetic_order": "none"}, "notes_on_the_results": {"notes": ["The DFT code found the electrons' ground state again for the spectrum, with its own PAW datasets, at the structure that an earlier build had relaxed. The spectrum's ε₁ includes, at each photon energy, the part from the empty bands above those that are summed, and from the atoms' cores where their datasets allow that.", "The free electrons' plasma energy is 4.25 eV (5.0 along a, 4.0 along b and 3.7 along c). The plasmon is given for light polarised along a, where the crystal conducts best. That polarisation's ε₁ first rises through zero at 3.94 eV, but with an ε₂ of 2.3 that is too damped to count as a plasmon. With such a loss a zero counts only if its width is under a fifth of its energy, and this one's width is 1.19 eV. The lowest zero that is sharp, or has little loss, is the plasmon at 7.46 eV. By axis, the lowest plasmons are: 7.46 eV (a zero at 3.94 eV is too damped) along a, 3.64 eV along b and 7.86 eV (a zero at 0.56 eV is too damped) along c.", "Up to 8 eV, the mean ε₂ of the transitions between bands has local peaks of 43 at 0.8 eV and 3.9 at 5.2 eV. For light polarised along a, the ε₂ of the transitions between bands is already over 1 at 0.3 eV, the lowest energy that is looked at, so no onset is given. A clear window, in which it stays under 1 just above the plasmon, is looked for only where the plasmon lies under 5 eV.", "At 633 nm, depending on the polarisation, it reflects 59% along a, 54% along b and 56% along c, a contrast of 5 points.", "Between 0.5 and 5 eV, a small sphere of it in water absorbs with its most prominent peak at 3.39 eV, where its cross-section for each volume is 109 μm² per μm³ and ε is −3.1 + 2.3i for the polarisation that absorbs most. The sphere's plasmon needs ε₁ near −3.5 and a small ε₂.", "From 5.30 eV to 6.29 eV, ε₁ is negative for one polarisation and positive for another, and that is the widest of several such stretches. But to count as hyperbolic it has to be larger in size than ε₂ in both, and no such range is 0.05 eV wide. Within that stretch it comes nearest at 5.68 eV, where ε is −0.52 + 3.0i along a, 0.97 + 3.8i along b and −0.29 + 2.8i along c.", "ε₁ only grazes zero at the plasmon of 7.46 eV, so a small change in ε₁ would remove that crossing. At energies just above the plasmon it stays under 0.02, and it turns negative again at 7.51 eV. Its widest positive stretch after that is from 7.93 eV to the spectrum's end, at 23.13 eV."]}, "run_times": {"this_property": ["r²SCAN single point with independent-particle optics (4 atoms, 480 k-points, 45 empty bands, k·p interpolation between 240 of the k-points): 29 s on 16 vCPUs (Intel Xeon)."]}}